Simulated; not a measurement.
{"formula": "ScIBr", "space_group": "P2_1/m", "property": "relaxed structure and formation energy", "method": {"name": "r²SCAN+rVV10", "program": "our DFT code", "known_error": "On layered crystals in our tests, it missed measured formation enthalpies by 0.08 eV per atom and volumes by 1.9% on average. Its competing phases and elements may have used any of our builds. Put on one zero, their energies agreed within 0.13 meV per atom in nine of ten, but about one magnetic run in fifty ended in another state."}, "notes": ["The values with spin–orbit coupling rest on a further run, with no atom moved and the spins started along c. All the others leave it out. In our tests on six compounds, our DFT code and VASP differed by 0.01 eV per atom on average in the coupling's effect on the formation energy.", "The hull is built from a list of measured and predicted phases of these elements, in the same method. Most of those were relaxed by a learned potential and then loosely by DFT, which in a few left the potential's cell as it was.", "In our tests the cohesive energies of 22 transition metals missed by 0.4 eV per atom on average, and a compound carries its elements' errors in proportion.", "Our list of phases has no other structure of this formula, so none was compared.", "Its gap is called direct or indirect in the zone of the magnetic cell, which is twice as large as the crystal's primitive cell and folds its bands.", "Without a U, the gap in r²SCAN+rVV10 of a compound with moments on an open d shell can be several times too narrow.", "r²SCAN+rVV10 can choose the wrong magnetic order, or give one to a crystal that really has none."], "values": {"formation_energy_eV_per_atom": -1.539, "energy_above_hull_meV_per_atom": 8, "cohesive_energy_eV_per_atom": 3.92, "band_gap_eV": 0.42, "gap_is_direct": false, "least_direct_gap_eV": 0.43, "density_g_per_cm3": 4.49, "volume_Å3_per_atom": 31.05, "magnetic_order": "antiferromagnetic", "kind_of_order_is_decided_in_this_method": true, "net_moment_μB_per_formula_unit": 0.0, "formation_energy_with_spin_orbit_eV_per_atom": -1.528, "band_gap_with_spin_orbit_eV": 0.42, "dimensions_of_bonding": 2, "is_polar": false, "nearest_neighbours_Å": {"Sc–Br": 2.76, "Sc–I": 2.91}, "neighbours": {"Sc": "3 Br (2 at 2.76 and 1 at 2.85 Å), 3 I (1 at 2.91 and 2 at 2.94 Å) and 2 Sc at 3.40 Å [ScBr₃I₃ octahedron, angles 81 to 109°]", "I": "3 Sc (1 at 2.91 and 2 at 2.94 Å)", "Br": "3 Sc (2 at 2.76 and 1 at 2.85 Å)"}, "lowest_mixture_of_other_formulas": [{"formula": "Sc12I25", "space_group": "P-1", "share_of_atoms": 0.493, "formation_energy_eV_per_atom": -1.326, "structure_is_from": "the Materials Project"}, {"formula": "ScBr2", "space_group": "R3m", "share_of_atoms": 0.44, "formation_energy_eV_per_atom": -1.782, "structure_is_from": "Alexandria"}, {"formula": "Sc2Br3", "space_group": "C2/m", "share_of_atoms": 0.067, "formation_energy_eV_per_atom": -1.622, "structure_is_from": "Alexandria"}], "energy_above_that_mixture_meV_per_atom": 8}, "structure": {"cell": {"a": 6.606, "b": 3.873, "c": 7.318, "beta": 95.76}, "sites": [["Sc", "2e", 0.2122, 0.25, 0.002], ["I", "2e", 0.8752, 0.25, 0.7141], ["Br", "2e", 0.6084, 0.25, 0.1976]], "relaxed_in": "r²SCAN+rVV10", "before_relaxation": {"source": "a calculated one from the Alexandria database", "space_group": "P2_1/m", "cell": {"a": 6.712, "b": 3.911, "c": 7.661, "beta": 93.33}, "sites": [["Sc", "2e", 0.2427, 0.25, 0.0015], ["I", "2e", 0.8989, 0.25, 0.7498], ["Br", "2e", 0.5971, 0.25, 0.2056]]}}, "notes_on_the_results": {"notes": ["DFT reaches this structure both by itself and after a learned potential has taken the relaxation's first steps. No distortion of lower symmetry was looked for, except any that an order of spins or orbitals brings, so the crystal may be unstable against one.", "Through its 3 I and 3 Br, Sc shares edges with 6 Sc.", "The strongest bonds, judged by their lengths, form layers, and the shortest contact between those is I–Br at 4.01 Å.", "The formation energy is relative to hcp Sc (ferromagnetic in r²SCAN+rVV10, unlike the real metal; the moments lower that metal by about 40 meV per Sc atom), solid I₂ and solid Br₂.", "Spin–orbit coupling changes the gap by at most a third, and on average narrows the direct gaps by under a third of the least one, so the bands are taken not to be inverted by it."]}, "run_times": {"relaxation_and_ground_state": ["The learned potential PET-MAD, first guess at the structure, which DFT may not use (6 atoms): 11 s on 4 vCPUs (AMD EPYC).", "Our DFT code, r²SCAN+rVV10 single point, 14 runs: from 7 s (6 atoms, 96 k-points, spin-polarised, light settings) to 32 s (12 atoms, 32 k-points, spin-polarised, light settings) on 4 vCPUs, summing to 3.6 min.", "Our DFT code, r²SCAN+rVV10 single point, 9 runs (spin-polarised): from 4 s (12 atoms, 32 k-points, light settings) to 16 s (24 atoms, 24 k-points, light settings) on 16 vCPUs, summing to 92 s.", "Our DFT code, r²SCAN+rVV10 relaxation, 5 runs (spin-polarised): from 13 s (6 atoms, 96 k-points, 7 steps) to 29 s (6 atoms, 216 k-points, 4 steps) on 16 vCPUs, summing to 92 s.", "Our DFT code, r²SCAN+rVV10 single point with band energies, 4 runs (12 atoms, spin-polarised): from 7 s (40 k-points, bands at 17 k-points) to 42 s (108 k-points, bands at 134 k-points) on 16 vCPUs, summing to 73 s.", "Our DFT code, r²SCAN+rVV10+SOC single point with band energies, 2 runs (12 atoms, 40 k-points): 24 s (with a search for the band edges over many further k-points) and 44 s (bands at 17 k-points) on 16 vCPUs.", "Together these used 1.7 vCPU-hours."]}}